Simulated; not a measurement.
{"formula": "RbCaCoBr5", "space_group": "C2/c", "property": "magnetic ordering temperature, exchange couplings and magnons", "method": {"name": "r²SCAN+U+rVV10 (U = 2.3 eV on Co) fit to collinear orders' energies, with a classical Monte Carlo", "program": "The DFT code and UppASD 6.0.2", "known_error": "On oxides and fluorides with a U it was mostly too low, and came within a quarter of the measured ordering temperature for 7 of 9 in our first test but only 1 of 11 in a second, where it gave 0.1 to 2 times the measured one, and it was far too high for a ferromagnetic iodide."}, "notes": ["These values belong to the calculated collinear order, which may well not be the real one, and another order would have others.", "The couplings are from the energies of collinear orders, with the relaxed crystal held. 15 runs were made, in cells of up to 32 atoms. The k-meshes have 8 to 27 points.", "The Curie–Weiss temperature is much rougher than an ordering temperature, and can have the wrong sign where couplings compete.", "A coupling's neighbours are the number of such pairs that an atom of its first site has, on average.", "With the same couplings, quantum spins S would have mean-field and Curie–Weiss temperatures (S + 1)/S times as large as these classical ones.", "With a U the couplings and magnons may still be too strong. Classical spins order too low, which can hide that in the temperature.", "The remaining notes are on the crystal's structure and ground state.", "In our tests on five chlorides and bromides, the gap in r²SCAN with a U was up to 1.5 eV too narrow.", "r²SCAN+U+rVV10 can choose the wrong magnetic order, or give one to a crystal that really has none."], "caution": "Some of these results are doubtful; see the notes after them.", "values": {"neel_temperature_K": null, "mean_field_temperature_K": null, "curie_weiss_temperature_K": -2.2, "model_keeps_the_order": null, "magnon_bandwidth_meV": null, "mean_spins_with_what_they_induce_μB": {"Co": 3.0}, "chief_couplings": [{"pair": "Co–Co", "distance_Å": 7.81, "neighbours": 4, "spins": "opposed", "J_meV": -0.09}, {"pair": "Co–Co", "distance_Å": 8.26, "neighbours": 2, "spins": "opposed", "J_meV": -0.05}, {"pair": "Co–Co", "distance_Å": 9.37, "neighbours": 2, "spins": "parallel", "J_meV": -0.05}]}, "structure": {"cell": {"a": 9.349, "b": 12.505, "c": 10.083, "beta": 112.9}, "sites": [["Rb", "4e", 0, 0.3532, 0.25], ["Ca", "4a", 0, 0, 0], ["Co", "4e", 0, 0.6843, 0.25], ["Br", "4e", 0, 0.0891, 0.25], ["Br", "8f", 0.1206, 0.2101, 0.6211], ["Br", "8f", 0.1807, 0.4251, 0.9429]], "relaxed_in": "r²SCAN+U+rVV10 (U = 2.3 eV on Co)", "starting_structure": "a calculated one from the Alexandria database"}, "ground_state": {"method": "r²SCAN+U+rVV10", "program": "dft", "energy_above_hull_meV_per_atom": 45, "magnetic_order": "antiferromagnetic", "kind_of_order_is_decided_in_this_method": false}, "notes_on_the_results": {"notes": ["They are fitted to E = −Σ J e·e over pairs of unit vectors, so a positive J favours parallel spins. There are 6 couplings, out to 9.4 Å, which take in those of longer bonds. Of the couplings, 3 are too small to tell from none, and taken as none. The fit misses the energies by 0.02 meV per spin, where those energies span 0.50 meV per spin. So large a misfit could hide weak couplings that matter, so the results are rough.", "All of one atom's couplings add up to: Co +0.36 meV. In such a sum each counts as positive where it favours this order. In the model, parallel spins lie 0.46 meV per spin above this order, with the structure held.", "Cooled in UppASD, the model ends in a spiral or canted state, under 0.01 meV per spin below this order. That gain is 2.0% of the cooled state's energy. In that state the Co–Co pairs at 8.26 Å that are opposed in this order have a mean cosine of −0.41, and the Co–Co pairs at 9.37 Å that are parallel in this order have a mean cosine of +0.14. The gain is under twice what the fit misses its own energies by, so it doesn't show which state is really lower.", "In a classical Monte Carlo (UppASD) the cooled state orders at 0.66 K, against 1.4 K in mean field. Since that state isn't the collinear order that was calculated, neither of its temperatures is given as a value.", "The remaining notes are on the crystal's structure and ground state.", "The magnetic order is undecided, since the lowest states are too close to rank with confidence.", "The gap depends on the order: in r²SCAN+U+rVV10 and on the same k-points, another state, with a net moment of 3.0 μB per formula unit, has a gap that is 0.16 eV narrower."]}, "run_times": {"this_property": ["r²SCAN+U+rVV10 single point, 15 runs (spin-polarised): from 11 s (16 atoms, 3×3×3 k-mesh) to 71 s (32 atoms, 12 k-points) on 16 vCPUs (Intel Xeon), summing to 7.3 min.", "UppASD, classical Heisenberg Monte Carlo temperature scan with the model's ground state (4 spins and 16 couplings per cell, supercells of some thousands of spins): 19 s on 16 vCPUs (Intel Xeon).", "Together these used 2.0 vCPU-hours."]}}